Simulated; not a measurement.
{"reaction": "[Sc(H₂O)₇]³⁺ + HO₂⁻ ⇌ [Sc(HO₂)(H₂O)₅]²⁺ + 2 H₂O", "what": "Binding of HO₂⁻, to give Sc(III) with 1 × peroxide, at a net charge of +2", "ligand": {"name": "peroxide", "as_a_neutral_molecule": "H₂O₂", "SMILES_without_its_movable_protons,_and_with_its_donors_numbered": "[O-:1][O-:2]"}, "about": "An equilibrium in water at 25 °C and infinite dilution, of the sort that decides what wet etches, cleans and polishes dissolve and keep in solution. A complex here has one central atom, and is given in its lowest form found, with whatever number of bound waters that has. Ions and ligands are crossed to fill series, so many of these species would really precipitate, polymerise or react further, or form too slowly to be seen, and none of that is considered.", "series": ["Binding of HO₂⁻, to give M(III) with 1 × peroxide, at a net charge of +2", "Binding of L, with a charge of −1, to give Sc(III) with 1 × L, at a net charge of +2", "Binding of HO₂⁻, to give Sc(III) with n × peroxide, at a net charge of +3 − n"], "method": {"solvent": "There are two models of the water, both inside a continuum. The fuller one gives each solute 12 explicit outer waters, beyond any that are bound to its centre. The other has no outer waters. The continuum has no hydrogen bonds, and hydrates small or highly charged ions too weakly, so without outer waters a reaction that neutralises charge is often too favourable by many powers of ten.", "structures": "The learned potential OrbMol-v2, with a cheap continuum and corrections from DFT, searched the number of bound waters, the donors, the protons' places, the shape and the conformation. The lowest forms were then relaxed in B3LYP-D4 by PySCF, in C-PCM water with SMD's radii, with def2-SVP on H to F, def2-TZVP on heavier atoms (less the main groups' f functions), and diffuse functions on N, chalcogens and halogens. They were ranked by their free energy in ωB97M-V, the main method, less 8 kJ/mol for each bound water, which is our estimate of its gain from outer waters. The lowest was given outer waters, as were any close second and any likely form with one or two more bound waters, which may last only among outer ones. The lowest of those was then taken, by that method and the potential's vibrations, or by DFT's own where those were in doubt. It's used in every method. The model with no outer waters uses the form from which that cluster was begun, which needn't be its own lowest. Except under its clusters, a species is described below as it is with no outer waters.", "outer_waters": "The learned potential searched about 250 arrangements of the outer waters on that form, and B3LYP-D4 relaxed the whole of the likeliest cluster in which the solute keeps its protons and ligands. Its vibrations are from one-sided differences of DFT's forces, less the potential's estimate of their anharmonic error. A solute X has the chemical potential of X(H₂O)₁₂, less that of (H₂O)₁₂ at a twelfth of the liquid's concentration. One minimum so stands for the liquid's many arrangements. Bound waters may come off as it relaxes, which leaves more than 12 outer ones, and those further ones are subtracted at water's own chemical potential. The solute's conformation isn't searched again among the waters, so it may keep an inner hydrogen bond that they would really open. A free ligand, or an ion with only water's ligands, usually has the mean of two or three independent searches. Any CCSD(T) value with outer waters is ωB97M-V's, plus what CCSD(T) changes in the reaction without them, in which each proton is for this counted as H₃O⁺ less H₂O. There is none if a species has another form among the waters.", "free_energies": "All methods share the terms for nuclear motion: a rigid rotor with B3LYP-D4's unscaled harmonic vibrations, from differences of its forces, with Grimme's free-rotor entropy for modes under about 100 cm⁻¹. Small imaginary wavenumbers, which waters' nearly free turns often give, count as real. The terms include the spin's multiplicity and the symmetry number, which for a complex and its clusters is that of its donors on the nearest ideal polyhedron, halved if it's chiral and its ligand isn't. A linear complex has the whole molecule's, if that is larger. Other forms, conformers and orbital degeneracy aren't counted. Solutes are at 1 mol/L, and water is the pure liquid.", "energies": "Final energies are single points by PySCF, in the def2-TZVPD basis with density fitting, in SMD's continuum of water at 25 °C, with SMD18's radii for Br and I and at least 2 Å for each metal. Elements past Kr have def2's scalar-relativistic core potentials, and there is no other relativity, no spin–orbit coupling and no counterpoise correction. The second continuum is C-PCM, with 1.2 times the van der Waals radii (1.32 Å for H, and at least 2.4 Å for metals) and no surface tensions. The values in a vacuum are on the same structures. There most ions with two or more negative charges don't bind their last electrons, which only the basis holds in. CCSD(T) is a composite estimate of its basis limit in a vacuum, with ωB97M-V's solvation energy added: Hartree–Fock in quadruple zeta, MP2's correlation extrapolated from triple and quadruple zeta (both by PySCF), and Psi4's DLPNO-CCSD(T) less its local MP2 in triple zeta, with its normal cut-offs, but for a tight one on pairs and looser ones on triples. The bases are jun-cc-pV(n+d)Z for H, B to F and Al to Cl, cc-pwCVnZ for the d block, and aug-cc-pwCVnZ less its highest diffuse shell for the heavier p block, with core potentials from Cu on. The d block's outer cores and the heavier p block's d shells are correlated, and other cores are frozen. On 14 small reactions of ours, the local approximation was 0.014 eV (0.6% of their mean size) from canonical CCSD(T) on average, and at most 0.04 eV (3%), and bound every complex a little too weakly.", "water": "With outer waters, a water molecule's chemical potential is the step from (H₂O)₁₂ to (H₂O)₁₃, by the means of about 16 searches of each. Without them, it's that of one molecule in the continuum, at 55.34 mol/L.", "properties": "Charges, spins and Wiberg's bond orders are of ωB97M-V's orbitals in SMD, in intrinsic atomic orbitals that are built on the free atoms' Hartree–Fock orbitals. The frontier levels are that calculation's too, where the lowest empty one is often a diffuse state, and the dipole is about the centre of mass.", "tests": "Of 464 species that were searched again with twice the starts, 13 came out over 14 kJ/mol lower with outer waters, which is 2.5 powers of ten in a constant, and 13 as much higher. The largest fall was 25 kJ/mol. Of 925 searches of outer waters on ions that had several, 1 ended over 25 kJ/mol above their middle one, or the lower of two. Such a stray is left out, but wouldn't be noticed in a complex with a ligand, which nearly always has only one. In 189 reactions with no outer waters, ωB97M-V/def2-QZVPPD was 2.9 kJ/mol from the main method on average (4.2% of their free energies' mean size). In 189 reactions with no outer waters, ωB97M-V by Psi4 was 0.9 kJ/mol from the main method on average (1.3% of their free energies' mean size).", "runs": "The runs below include those on rival forms, whose warnings needn't apply to the forms that are used."}, "results": [{"model": "with 12 outer waters", "equation": "[Sc(H₂O)₇]³⁺ + HO₂⁻ ⇌ [Sc(HO₂)(H₂O)₅]²⁺ + 2 H₂O", "known_error": "Against 553 binding constants that were measured, or follow from measured constants, ωB97M-V's values with 12 outer waters were 2.5 powers of ten off on average (50% of their mean size), with a mean error of +1.8. The other methods' average misses were: PBE0-D3(BJ) 3.3, r²SCAN-D4 2.9, CCSD(T) 2.5 (on 131). Between like-charged cases that differ only in the ion or the ligand, the 2741 changes were off by 67% of their measured mean size, and 92% of the 1754 of a power of ten or more had the right sign. Within one oxidation state, the 2708 changes were off by 67% of their measured mean size, and 92% of the 1736 of a power of ten or more had the right sign. The check of ωB97M-V, whose marks were 2 powers of ten, 50% and 85%, was missed. For the 172 with a ligand that we class, like this one, as binding by two donors, the mean error was +2.3, with a standard deviation of 1.8. For the 51 with this case's charges, the mean error was +0.3, with a standard deviation of 2.1. For the 7 with this ion, the mean error was +0.7, with a standard deviation of 2.4. Too few have this ligand to give an error for those.", "scatter": "Independent searches of one solute's outer waters scatter by about 6 kJ/mol, which here is a standard deviation of about 1.4 in the value.", "log₁₀ K of binding": {"ωB97M-V": 9.1, "PBE0-D3(BJ)": 10.8, "r²SCAN-D4": 9.9, "CCSD(T)": 10.7}, "agreement": "The 4 methods agree in sign, and span 1.7, or 19% of ωB97M-V's value. They share the structures and the model of the water, whose errors aren't in that spread."}, {"model": "with no outer waters", "equation": "[Sc(H₂O)₇]³⁺ + HO₂⁻ ⇌ [Sc(HO₂)(H₂O)₅]²⁺ + 2 H₂O", "known_error": "Against 553 binding constants that were measured, or follow from measured constants, ωB97M-V's values with no outer waters were 9.3 powers of ten off on average (185% of their mean size), with a mean error of +9.3. The other methods' average misses were: PBE0-D3(BJ) 10.0, r²SCAN-D4 10.1, LC-ωPBE-D3(BJ) 10.4, CCSD(T) 9.1 (on 188). Between like-charged cases that differ only in the ion or the ligand, the 2741 changes were off by 121% of their measured mean size, and 93% of the 1754 of a power of ten or more had the right sign. Within one oxidation state, the 2708 changes were off by 120% of their measured mean size, and 93% of the 1736 of a power of ten or more had the right sign. The check of ωB97M-V, whose marks were 2 powers of ten, 50% and 85%, was missed. For the 172 with a ligand that we class, like this one, as binding by two donors, the mean error was +9.8, with a standard deviation of 4.6. For the 51 with this case's charges, the mean error was +10.5, with a standard deviation of 5.4. For the 7 with this ion, the mean error was +13.3, with a standard deviation of 3.9. Too few have this ligand to give an error for those.", "log₁₀ K of binding": {"ωB97M-V": 23.3, "PBE0-D3(BJ)": 24.6, "r²SCAN-D4": 25.4, "LC-ωPBE-D3(BJ)": 24.0, "CCSD(T)": 24.9}, "agreement": "The 5 methods agree in sign, and span 2.1, or 9% of ωB97M-V's value. They share the structures and the model of the water, whose errors aren't in that spread.", "in_another_continuum": {"ωB97M-V in C-PCM": 34.5}}], "free_energy's_parts_kJ_per_mol": {"ωB97M-V energy in a vacuum": -1351.3, "ωB97M-V SMD solvation": 1249.2, "B3LYP-D4 nuclear motion, with spin and symmetry": -30.7, "total with no outer waters": -132.9, "ωB97M-V change to the model with outer waters": 80.9, "total with 12 outer waters": -52.0}, "species": [{"species": "[Sc(H₂O)₇]³⁺", "spin": "singlet", "coordination_number": 7, "shape": "capped octahedral", "bonds_to_the_centre": [{"donor": "H₂O", "B3LYP-D4_lengths_Å": [2.16, 2.173, 2.178, 2.189, 2.195, 2.199, 2.212], "ωB97M-V_bond_orders": [0.38, 0.36, 0.37, 0.35, 0.35, 0.35, 0.33]}], "ωB97M-V_charges_e": {"Sc": 1.55, "H₂O, on average": 0.21}, "most_positive_proton": {"on": "O", "ωB97M-V_charge_e": 0.447, "B3LYP-D4_bond_length_Å": 0.972}, "ωB97M-V_levels_eV": {"highest filled": -12.753, "lowest empty": 0.235}, "ωB97M-V_dipole_D": 4.63, "ωB97M-V_SMD_solvation_energy_kJ_per_mol": -1905.3, "CCSD_T1_diagnostic": 0.0109, "B3LYP-D4_zero_point_energy_kJ_per_mol": 456.4, "symmetry_number": 3, "searched": {"relaxations by the learned potential": 264, "constitutions ranked by DFT": 11, "forms that DFT began to relax": 6}, "other_forms": [{"form": "[Sc(H₂O)₈]³⁺", "spin": "singlet", "shape": "square antiprismatic", "donors": {"H₂O": 8}, "free_energy_above_it_with_no_outer_waters_kJ_per_mol": {"ωB97M-V": 6.5, "PBE0-D3(BJ)": 12.3, "r²SCAN-D4": 4.6, "LC-ωPBE-D3(BJ)": 13.4}}, {"form": "[Sc(H₂O)₆]³⁺", "spin": "singlet", "shape": "octahedral", "donors": {"H₂O": 6}, "free_energy_above_it_with_no_outer_waters_kJ_per_mol": {"ωB97M-V": -2.6, "PBE0-D3(BJ)": -6.2, "r²SCAN-D4": 3.5, "LC-ωPBE-D3(BJ)": -10.1}}], "forms_compared_with_outer_waters": {"about": "Each is from its own search, and as DFT left it. Their free energies are by ωB97M-V and the learned potential's vibrations, and are unsure by about 10 kJ/mol. ", "forms": [{"form": "[Sc(H₂O)₇]³⁺", "spin": "singlet", "shape": "capped trigonal prismatic", "donors": {"H₂O": 7}, "free_energy_kJ_per_mol": 0}, {"form": "[Sc(H₂O)₈]³⁺", "spin": "singlet", "shape": "square antiprismatic", "donors": {"H₂O": 8}, "free_energy_kJ_per_mol": 9}]}, "its_clusters_with_outer_waters": [{"hydrogen_bonds_given_to_the_outer_waters": 12, "hydrogen_bonds_taken_from_them": 1, "ωB97M-V_charge_on_them_e": 0.93, "B3LYP-D4_bonds_to_the_centre_Å": {"H₂O": [2.141, 2.158, 2.164, 2.188, 2.199, 2.228, 2.256]}, "ωB97M-V_chemical_potential_less_that_with_no_outer_waters_kJ_per_mol": -60.4}, {"hydrogen_bonds_given_to_the_outer_waters": 13, "hydrogen_bonds_taken_from_them": 3, "ωB97M-V_charge_on_them_e": 0.87, "B3LYP-D4_bonds_to_the_centre_Å": {"H₂O": [2.143, 2.181, 2.2, 2.211, 2.22, 2.227, 2.238]}, "ωB97M-V_chemical_potential_less_that_with_no_outer_waters_kJ_per_mol": -45.9}]}, {"species": "HO₂⁻", "spin": "singlet", "the_ligands'_movable_protons_are_on": {"O": 1}, "most_positive_proton": {"on": "O", "ωB97M-V_charge_e": 0.394, "B3LYP-D4_bond_length_Å": 0.971}, "ωB97M-V_most_negative_donor's_charge_e": -0.85, "ωB97M-V_levels_eV": {"highest filled": -8.121, "lowest empty": 1.699}, "ωB97M-V_dipole_D": 3.72, "ωB97M-V_SMD_solvation_energy_kJ_per_mol": -365.7, "CCSD_T1_diagnostic": 0.021, "B3LYP-D4_zero_point_energy_kJ_per_mol": 34.9, "symmetry_number": 1, "searched": {"relaxations by the learned potential": 88, "constitutions ranked by DFT": 1, "forms that DFT began to relax": 3}, "its_clusters_with_outer_waters": [{"hydrogen_bonds_given_to_the_outer_waters": 1, "hydrogen_bonds_taken_from_them": 5, "ωB97M-V_charge_on_them_e": -0.4, "ωB97M-V_chemical_potential_less_that_with_no_outer_waters_kJ_per_mol": -34.4}, {"hydrogen_bonds_given_to_the_outer_waters": 1, "hydrogen_bonds_taken_from_them": 5, "ωB97M-V_charge_on_them_e": -0.4, "ωB97M-V_chemical_potential_less_that_with_no_outer_waters_kJ_per_mol": -32.3}, {"hydrogen_bonds_given_to_the_outer_waters": 1, "hydrogen_bonds_taken_from_them": 4, "ωB97M-V_charge_on_them_e": -0.36, "ωB97M-V_chemical_potential_less_that_with_no_outer_waters_kJ_per_mol": -36.6}]}, {"species": "[Sc(HO₂)(H₂O)₅]²⁺", "spin": "singlet", "coordination_number": 7, "shape": "distorted pentagonal bipyramidal", "opposite_each_other": ["H₂O and H₂O", "H₂O and H₂O", "H₂O and O of HO₂", "H₂O and OH of HO₂"], "bonds_to_the_centre": [{"donor": "O of HO₂", "B3LYP-D4_lengths_Å": [1.994], "ωB97M-V_bond_orders": [0.63]}, {"donor": "OH of HO₂", "B3LYP-D4_lengths_Å": [2.188], "ωB97M-V_bond_orders": [0.3]}, {"donor": "H₂O", "B3LYP-D4_lengths_Å": [2.169, 2.169, 2.174, 2.184, 2.238], "ωB97M-V_bond_orders": [0.36, 0.36, 0.36, 0.35, 0.3]}], "ωB97M-V_charges_e": {"Sc": 1.46, "HO₂": -0.45, "H₂O, on average": 0.2}, "the_ligands'_movable_protons_are_on": {"O, bound to the centre": 1}, "most_positive_proton": {"on": "O", "ωB97M-V_charge_e": 0.447, "B3LYP-D4_bond_length_Å": 0.972}, "ωB97M-V_levels_eV": {"highest filled": -10.592, "lowest empty": 0.354}, "ωB97M-V_dipole_D": 12.72, "ωB97M-V_SMD_solvation_energy_kJ_per_mol": -960.2, "CCSD_T1_diagnostic": 0.016, "B3LYP-D4_zero_point_energy_kJ_per_mol": 361.6, "symmetry_number": 1, "searched": {"relaxations by the learned potential": 264, "constitutions ranked by DFT": 36, "forms that DFT began to relax": 7}, "other_forms": [{"form": "[Sc(HO₂)(H₂O)₆]²⁺", "spin": "singlet", "shape": "dodecahedral", "donors": {"OH of HO₂": 1, "O of HO₂": 1, "H₂O": 6}, "the_ligands'_movable_protons_are_on": {"O, bound to the centre": 1}, "free_energy_above_it_with_no_outer_waters_kJ_per_mol": {"ωB97M-V": 13.5, "PBE0-D3(BJ)": 19.3, "r²SCAN-D4": 11.7, "LC-ωPBE-D3(BJ)": 21.0}}, {"form": "[Sc(HO₂)(H₂O)₇]²⁺", "spin": "singlet", "shape": "dodecahedral", "donors": {"O of HO₂": 1, "H₂O": 7}, "the_ligands'_movable_protons_are_on": {"O": 1}, "free_energy_above_it_with_no_outer_waters_kJ_per_mol": {"ωB97M-V": 41.6, "PBE0-D3(BJ)": 51.3, "r²SCAN-D4": 39.1, "LC-ωPBE-D3(BJ)": 55.1}}], "B3LYP-D4_harmonic_wavenumbers_cm⁻¹": "26 58 63 86 92 94 122 127 134 143 162 165 167 186 190 204 221 232 246 275 313 324 329 375 395 398 491 499 506 525 530 569 619 910 1275 1561 1565 1567 1568 1573 3676 3745 3746 3749 3752 3755 3822 3824 3825 3833 3837", "B3LYP-D4_atoms_Å": "Sc 0.000 0.000 0.000; O 1.506 0.896 1.310; O 0.355 1.717 0.949; O 1.346 -1.702 0.128; O 1.093 0.634 -1.763; O -1.787 1.133 -0.543; O -1.076 -1.393 -1.382; O -1.088 -0.923 1.634; H -0.643 -1.656 -2.211; H -1.956 -0.595 1.920; H 1.366 0.021 -2.466; H -2.562 0.711 -0.948; H 2.081 -1.779 0.756; H 0.909 1.487 -2.190; H -2.106 1.898 -0.039; H 1.132 -2.597 -0.183; H -1.085 -1.882 1.785; H 1.376 0.694 2.257; H -1.473 -2.201 -1.018", "forms_compared_with_outer_waters": {"about": "Each is from its own search, and as DFT left it. Their free energies are by ωB97M-V and the learned potential's vibrations, and are unsure by about 10 kJ/mol. ", "forms": [{"form": "[Sc(HO₂)(H₂O)₅]²⁺", "spin": "singlet", "shape": "pentagonal bipyramidal", "donors": {"OH of HO₂": 1, "O of HO₂": 1, "H₂O": 5}, "the_ligands'_movable_protons_are_on": {"O, bound to the centre": 1}, "free_energy_kJ_per_mol": 0}, {"form": "[Sc(HO₂)(H₂O)₆]²⁺", "spin": "singlet", "shape": "dodecahedral", "donors": {"OH of HO₂": 1, "O of HO₂": 1, "H₂O": 6}, "the_ligands'_movable_protons_are_on": {"O, bound to the centre": 1}, "free_energy_kJ_per_mol": 10}, {"form": "[Sc(HO₂)(H₂O)₇]²⁺", "spin": "singlet", "shape": "square antiprismatic", "donors": {"O of HO₂": 1, "H₂O": 7}, "the_ligands'_movable_protons_are_on": {"O": 1}, "free_energy_kJ_per_mol": 44}]}, "its_clusters_with_outer_waters": [{"hydrogen_bonds_given_to_the_outer_waters": 11, "hydrogen_bonds_taken_from_them": 5, "ωB97M-V_charge_on_them_e": 0.66, "B3LYP-D4_bonds_to_the_centre_Å": {"O of HO₂": [2.02], "OH of HO₂": [2.196], "H₂O": [2.163, 2.167, 2.196, 2.212, 2.291]}, "ωB97M-V_chemical_potential_less_that_with_no_outer_waters_kJ_per_mol": -24.7}], "the_first_cluster's_B3LYP-D4_atoms_Å": "Sc 0.000 0.000 0.000; O 1.584 0.943 1.195; O 0.416 1.762 0.896; O 1.345 -1.725 0.192; O 0.906 0.699 -1.836; O -1.830 1.149 -0.475; O -1.051 -1.526 -1.347; O -1.092 -0.831 1.678; H -0.612 -1.555 -2.232; H -2.074 -0.636 1.692; H 0.856 0.062 -2.592; H -2.567 0.608 -0.846; H 1.906 -1.778 1.019; H 0.483 1.546 -2.142; H -2.243 1.627 0.304; H 0.872 -2.593 0.122; H -1.039 -1.793 1.915; H 1.459 0.686 2.154; H -0.944 -2.440 -0.982; O -1.355 -3.428 2.384; H -0.910 -3.778 3.170; H -2.321 -3.413 2.593; O -0.354 -3.812 -0.085; H -0.767 -3.870 0.811; H -0.228 -4.715 -0.409; O -3.748 -0.574 1.630; H -3.984 -1.430 2.051; H -3.896 -0.699 0.667; O 2.809 -2.309 -2.180; H 3.009 -3.257 -2.143; H 2.408 -2.100 -1.308; O -3.672 -0.746 -1.162; H -2.857 -1.239 -1.407; H -4.272 -0.799 -1.921; O -4.056 -3.097 2.812; H -4.350 -3.106 3.737; H -4.643 -3.724 2.358; O 0.629 -1.404 -3.496; H 0.608 -1.463 -4.463; H 1.455 -1.859 -3.189; O 2.755 -1.822 2.449; H 2.801 -2.710 2.836; H 2.162 -1.309 3.040; O -3.076 2.185 1.636; H -2.352 2.396 2.275; H -3.416 1.308 1.899; O 0.902 -0.078 3.555; H 0.764 0.401 4.386; H 0.015 -0.292 3.198; O -0.578 2.895 -2.293; H -1.223 2.432 -1.715; H -1.012 2.965 -3.157; O -0.820 2.805 3.079; H -0.641 2.242 3.847; H -0.283 2.411 2.346"}], "run_times": ["a search by a learned potential (OrbMol-v2, with a cheap continuum), with single points by B3LYP-D4 in C-PCM water in PySCF, 3 runs (3 to 28 atoms): 18 to 490 s each on 8 vCPUs (AMD EPYC).", "relaxation of the likeliest forms by B3LYP-D4 in C-PCM water, in PySCF, 3 runs (22 to 28 atoms): 126 to 614 s each on 8 vCPUs (AMD EPYC).", "a search by a learned potential (OrbMol-v2, with a cheap continuum), with single points and forces by B3LYP-D4 in C-PCM water in PySCF, 3 runs (25 to 28 atoms): 277 to 496 s each on 8 vCPUs (AMD EPYC, Intel Xeon).", "relaxation of the likeliest forms by B3LYP-D4 in C-PCM water, in PySCF, 2 runs (3 atoms): 17 to 31 s each on 4 vCPUs (AMD EPYC).", "vibrations by B3LYP-D4 in C-PCM water, in PySCF, 2 runs (3 atoms): 5 to 7 s each on 4 vCPUs (AMD EPYC).", "def2-TZVPD single points in PySCF, in four functionals in SMD water, and in ωB97M-V also in C-PCM and a vacuum, 11 runs (3 to 25 atoms): 11 to 1,062 s each on 4 vCPUs (AMD EPYC, Intel Xeon).", "vibrations by B3LYP-D4 in C-PCM water, in PySCF, 6 runs (19 to 25 atoms): 213 to 744 s each on 16 vCPUs (AMD EPYC, Intel Xeon).", "a search of outer waters by a learned potential (OrbMol-v2, with a cheap continuum), 10 runs (39 to 61 atoms): 526 to 1,471 s each on 32 vCPUs (AMD EPYC, Intel Xeon).", "relaxation with outer waters by B3LYP-D4 in C-PCM water, in PySCF, 10 runs (39 to 61 atoms): 289 to 1,224 s each on 16 vCPUs (AMD EPYC, Intel Xeon).", "def2-TZVPD single points in PySCF, in three functionals in SMD water, 6 runs (58 to 61 atoms): 650 to 1,239 s each on 32 vCPUs (AMD EPYC, Intel Xeon).", "vibrations with outer waters by B3LYP-D4 in C-PCM water, in PySCF, 9 runs (39 to 58 atoms): 663 to 2,976 s each on 32 vCPUs (AMD EPYC, Intel Xeon).", "def2-TZVPD single points in PySCF, in three functionals in SMD water, 3 runs (39 atoms): 1,070 to 1,214 s each on 8 vCPUs (AMD EPYC).", "def2-TZVPD single points in PySCF, in three functionals in SMD water (55 atoms): 1,593 s on 16 vCPUs (Intel Xeon)."]}